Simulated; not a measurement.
{"formula": "Te2Se", "space_group": "R3m", "property": "large polarons", "method": {"name": "r²SCAN+rVV10, by Fröhlich's model and Feynman's solution of it, from the band masses, the Born charges and the vibrations at Γ, with the response to a field in r²SCAN", "program": "dft", "known_error": "In our tests on six simple semiconductors and halides, the electrons' coupling lay within 20% of the value that follows from measurements in five (listed by Devreese, arXiv:cond-mat/0004497) and was half of it in CuCl (whose measured phonon we took from memory), and holes, edges of d or f bands and compounds of Pb, Bi or Po weren't tested."}, "notes": ["Spin–orbit coupling is left out. Where an edge is made of the levels of Te or Se, other than s levels, it can change that carrier's mass severalfold, and the other values change with the mass.", "Masses are in electron masses, at the polar phonons' energy from each band edge, and α is the Fröhlich coupling. The model leaves out short-range forces, which can trap a carrier whatever its α.", "Here k is in the reciprocal vectors of the cell that is given.", "The remaining notes are on the crystal's structure and ground state.", "Without spin–orbit coupling, a narrow gap in r²SCAN+rVV10 of a compound of Sb, Te, Hg or Tl can be too wide as well as too narrow.", "With spin–orbit coupling a gap in r²SCAN+rVV10 is usually too narrow, so it needn't be nearer the real one than the gap without."], "caution": "Some of these results are doubtful; see the notes after them.", "values": {"electron_frohlich_coupling": null, "electron_polaron_binding_meV": null, "electron_polaron_mass_m_e": null, "hole_frohlich_coupling": 0.572, "hole_polaron_binding_meV": 11, "hole_polaron_mass_m_e": 0.39, "mean_longitudinal_polar_phonon_meV": 18}, "structure": {"cell": {"a": 4.064, "c": 19.471}, "sites": [["Te", "3a", 0, 0, 0], ["Te", "3a", 0, 0, 0.237], ["Se", "3a", 0, 0, 0.4878]], "relaxed_in": "r²SCAN+rVV10", "starting_structure": "a calculated one from the Open Quantum Materials Database"}, "ground_state": {"method": "r²SCAN+rVV10", "program": "dft", "energy_above_hull_meV_per_atom": 61, "magnetic_order": "none"}, "notes_on_the_results": {"notes": ["ε∞ is 22.41 and ε₀ is 89.3, and 1/ε∞ − 1/ε₀, as a mean over directions, is 0.0317. The longitudinal polar modes that screen most lie between 15 and 21 meV.", "Electrons, at a point near k = (0, 0.18, 0.47): the conductivity mass is 0.14, and α uses ⟨√m⟩² = 0.15. Summed over the polar modes, α is 0.34, and with a mean phonon of 18 meV the length √(ħ/2mω) is 37.4 Å. The polaron is bound by 6.1 meV, and its mass is 0.15. None of these numbers for the electrons counts as a value, since in r²SCAN+rVV10 another valley at the zone-boundary point k = (0, 0, 1.5), or a flat stretch of the band, lies within 0.05 eV of their edge, and the model leaves that out.", "Holes, at a point near k = (0.19, 0.19, 0): the conductivity mass is 0.34, and α uses ⟨√m⟩² = 0.44. Summed over the polar modes, α is 0.57, and with a mean phonon of 18 meV the length √(ħ/2mω) is 21.7 Å. The polaron is bound by 10.6 meV, and its mass is 0.39. With the band's anisotropy, the coupling is taken to add to the polaron's mass as α = 0.74 would in a round band. By direction and band, the masses run from about 0.16 to 1.8 or more, so one mass stands for them only roughly. Another valley at a point near k = (0.09, 0.01, 1.24), 0.08 eV further from the gap, is left out.", "With so narrow a calculated gap, ε∞ and a light band's mass can be far off, and the polarons' values with them.", "The remaining notes are on the crystal's structure and ground state.", "The crystal lies 61 meV per atom above another structure of this formula, one from our own calculations in space group C2, whose strongest bonds, judged by their lengths, form chains."]}, "run_times": {"this_property": ["r²SCAN+rVV10 finite-difference Γ-point phonons with their ground state (3 atoms, 256 k-points): 14 s on 16 vCPUs (AMD EPYC).", "r²SCAN DFPT permittivity and Born charges with their ground state (3 atoms, 256 k-points, 2,048-point k-mesh for the density and further k-points of its own for the field's response): 2.5 min on 4 vCPUs (AMD EPYC).", "r²SCAN+rVV10 single point with band energies, 9 runs (3 atoms, 256 k-points): from 6 s (bands at 1 k-point) to 16 s (bands at 197 k-points) on 4 vCPUs (AMD EPYC), summing to 82 s.", "Together these used 19 vCPU-minutes."]}}